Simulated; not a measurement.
{"formula": "Y2Au4Zn3Al", "space_group": "P-4m2", "property": "optical response and colour of a metal", "method": {"name": "r²SCAN", "program": "dft", "known_error": "In our tests on 21 metals, its reflectance near 633 nm missed the measured one by 4 percentage points in the median, but by 19 to 28 in copper, TiN and AuAl₂, and in an earlier test by 38 in VN."}, "notes": ["The spectrum is that of independent particles, without local fields or spin–orbit coupling. The free electrons' damping isn't calculated, but taken as 0.1 eV. The transitions between bands are smeared by 0.1 eV, and their lifetimes, which would smooth peaks and dips, are left out.", "A reflectance is a flat surface's at normal incidence, and the colour is that of its mirror reflection in daylight. They and ε are means over polarisations. The film is free-standing and has that mean ε, and the sunlight is AM1.5G. The sphere is far smaller than the wavelength, and a value for a range is a mean over photon energy.", "r²SCAN puts the filled d bands of Au too high, so any transitions from them begin too low, in a true metal by some tenths of an eV.", "The lowest plasmon is taken as the first energy at which ε₁ rises through zero with an ε₂ under 2, or under 5 if that zero is sharp. The strongest peak of energy loss can lie far higher. Over 8 eV ε₁ often grazes zero, so the plasmon can be many eV wide, and another zero could have counted. Its energy hasn't been tested against measurement."], "structure": {"cell": {"a": 4.205, "c": 10.942}, "sites": [["Y", "2g", 0, 0.5, 0.2537], ["Au", "1a", 0, 0, 0], ["Au", "1b", 0.5, 0.5, 0], ["Au", "2g", 0, 0.5, 0.637], ["Zn", "1c", 0.5, 0.5, 0.5], ["Zn", "2g", 0, 0.5, 0.8636], ["Al", "1d", 0, 0, 0.5]], "relaxed_in": "r²SCAN", "starting_structure": "a calculated one from the Alexandria database"}, "values": {"unscreened_plasma_energy_of_free_electrons_eV": 5.02, "least_unscreened_plasma_energy_over_polarisations_eV": 2.67, "polarisation_of_plasmon_and_onset": "across c", "lowest_plasmon_eV": 10.96, "interband_onset_eV": null, "reflectance_percent": {"450 nm": 41, "550 nm": 65, "633 nm": 72, "650 nm": 73}, "permittivity_at_633_nm": {"ε1": -11, "ε2": 9.5}, "interband_ε2": {"0.5 eV": 136, "0.75 eV": 74, "1 eV": 38, "1.25 eV": 28, "1.5 eV": 15, "2 eV": 9.0, "3 eV": 7.7, "5 eV": 6.9}, "plasmonic_quality_−ε1/ε2_at_633_nm": 1.2, "colour_CIELAB": {"L*": 84, "a*": -2, "b*": 21, "C*": 21}, "sunlight_absorbed_by_an_opaque_piece_percent": 29, "daylight_through_a_10_nm_film_percent": 42, "width_of_hyperbolic_range_eV": 0.0, "absorption_of_a_small_sphere_in_water_um2_per_um3": {"400 to 700 nm": 29, "700 to 1350 nm": 3.4}, "mean_interband_ε2_from_800_to_2500_nm": 51}, "ground_state": {"method": "r²SCAN", "program": "dft", "energy_above_hull_meV_per_atom": 56, "magnetic_order": "none"}, "notes_on_the_results": {"notes": ["The free electrons' plasma energy is 5.02 eV (5.8 across c and 2.7 along c). The plasmon is given for light polarised across c, where the crystal conducts best. That polarisation's ε₁ first rises through zero at 3.07 eV, but with an ε₂ of 8.6 that is too damped to count as a plasmon. The lowest zero that is sharp, or has little loss, is the plasmon at 10.96 eV.", "Up to 8 eV, the mean ε₂ of the transitions between bands has a local peak of 9.4 at 4.2 eV. For light polarised across c, the ε₂ of the transitions between bands is already over 1 at 0.3 eV, the lowest energy that is looked at, so no onset is given. A clear window, in which it stays under 1 just above the plasmon, is looked for only where the plasmon lies under 5 eV.", "At 633 nm, depending on the polarisation, it reflects 70% across c and 76% along c, a contrast of 6 points.", "Between 0.5 and 5 eV, a small sphere of it in water absorbs with its most prominent peak at 2.56 eV, where its cross-section for each volume is 45 μm² per μm³ and ε is −3.2 + 5.2i. By 5 eV that cross-section has risen further, to 76. The sphere's plasmon needs ε₁ near −3.5 and a small ε₂.", "From 3.26 eV to 3.90 eV, ε₁ is negative for one polarisation and positive for another, and that is the widest of several such stretches. But to count as hyperbolic it has to be larger in size than ε₂ in both, and no such range is 0.05 eV wide. Within that stretch it comes nearest at 3.57 eV, where ε is −1.5 + 7.8i across c and 1.4 + 7.2i along c."]}, "run_times": {"this_property": ["r²SCAN single point with independent-particle optics (10 atoms, 300 k-points, 75-point k-mesh for the optics, 140 bands, k·p interpolation between the k-points): 86 s on 4 vCPUs (AMD EPYC)."]}}